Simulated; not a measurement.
{"formula": "BaAgF5", "space_group": "P-1", "property": "relaxed structure and formation energy", "method": {"name": "r²SCAN", "program": "dft", "known_error": "On oxides and halides in our tests, it missed measured formation enthalpies by 0.07 eV per atom and volumes by 1% on average. Its competing phases and elements may have used one too. Put on one zero, their energies agreed within 0.13 meV per atom in nine of ten, but about one magnetic run in fifty ended in another state."}, "notes": ["A learned potential took the relaxation's first steps, and DFT finished it. No distortion of lower symmetry was looked for, except any that an order of spins or orbitals brings, so the crystal may be unstable against one.", "The hull is built from a list of measured and predicted phases of these elements, in the same method. Most of those were relaxed by a learned potential and then loosely by DFT, which in a few left the potential's cell as it was.", "In our tests the cohesive energies of 22 transition metals missed by 0.4 eV per atom on average, and a compound carries its elements' errors in proportion.", "A label such as F1 counts that element's sites, in the structure's order.", "The formation energy is relative to fcc Ag, bcc Ba and F₂ molecules.", "Our list of phases has no other structure of this formula, so none was compared.", "In our tests on oxides and fluorides of Cu or Ag that is beyond divalent, the gap in r²SCAN was typically 45 to 65% narrower than HSE06's, which may itself be too wide."], "values": {"formation_energy_eV_per_atom": -2.512, "energy_above_hull_meV_per_atom": 7, "cohesive_energy_eV_per_atom": 3.84, "band_gap_eV": 1.45, "gap_is_direct": true, "least_direct_gap_eV": 1.45, "density_g_per_cm3": 5.3, "volume_Å3_per_atom": 15.23, "magnetic_order": "none", "dimensions_of_bonding": 3, "is_polar": false, "nearest_neighbours_Å": {"Ag–F": 1.91, "Ba–F": 2.6}, "neighbours": {"Ag": "6 F (4 at 1.91 to 1.95 and 2 at 2.55 to 2.58 Å)", "Ba": "12 F at 2.60 to 3.41 Å [1 more F at 3.69 Å]", "F1": "1 Ag at 2.55 Å and 3 Ba (1 at 2.60, 1 at 2.61 and 1 at 2.64 Å)", "F2": "1 Ag at 1.95 Å and 3 Ba (1 at 2.82, 1 at 2.99 and 1 at 3.16 Å)", "F3": "1 Ag at 1.91 Å and 1 Ba at 2.74 Å", "F4": "2 Ag at 1.94 and 2.58 Å and 1 Ba at 2.80 Å", "F5": "1 Ag at 1.93 Å and 3 Ba (1 at 2.86, 1 at 3.36 and 1 at 3.41 Å)"}, "shortest_distances_of_other_pairs_Å": {"Ag–Ag": 3.51, "Ag–Ba": 3.79}, "lowest_mixture_of_other_formulas": [{"formula": "BaAg2F8", "space_group": "I-4", "share_of_atoms": 0.786, "formation_energy_eV_per_atom": -2.065, "structure_is_by_analogy": true}, {"formula": "BaF2", "space_group": "Fm-3m", "share_of_atoms": 0.214, "formation_energy_eV_per_atom": -4.183, "structure_is_from": "the Materials Project"}], "energy_above_that_mixture_meV_per_atom": 7}, "structure": {"cell": {"a": 4.646, "b": 6.231, "c": 7.628, "alpha": 89.76, "beta": 104.97, "gamma": 91.71}, "sites": [["Ag", "2i", -0.0047, 0.295, 0.1582], ["Ba", "2i", 0.3233, 0.2053, 0.6689], ["F", "2i", 0.2034, 0.9856, 0.3686], ["F", "2i", 0.2179, 0.4937, 0.3455], ["F", "2i", 0.2525, 0.8906, 0.0208], ["F", "2i", 0.2475, 0.3624, -0.0024], ["F", "2i", 0.2719, 0.7484, 0.6883]], "relaxed_in": "r²SCAN", "before_relaxation": {"source": "a guess, made by putting other elements into another crystal's structure, and relaxing or resizing it with learned potentials", "space_group": "P-1", "cell": {"a": 4.668, "b": 6.237, "c": 7.646, "alpha": 90.37, "beta": 105.45, "gamma": 92.12}, "sites": [["Ag", "2i", 0.0019, 0.2992, 0.1609], ["Ba", "2i", 0.3193, 0.2016, 0.6717], ["F", "2i", 0.2066, 0.9859, 0.3685], ["F", "2i", 0.2264, 0.5024, 0.3449], ["F", "2i", 0.251, 0.8937, 0.0133], ["F", "2i", 0.2521, 0.3625, 0.0002], ["F", "2i", 0.2585, 0.736, 0.6833]]}}, "notes_on_the_results": {"notes": ["Through its 6 F, Ag shares faces with 3 Ba, an edge with 1 Ag, and corners with 4 Ba. Through its 12 F, Ba shares faces with 3 Ag and 2 Ba, edges with 5 Ba, and corners with 4 Ag and 2 Ba.", "The relaxed crystal is itself among the listed phases, one built by analogy with a form of BaYF₅.", "No moments survive from a start with parallel spins.", "The band gap is direct, at the zone-boundary point k = (0.5, 0, 0). Here k is in the reciprocal axes of the conventional cell."]}, "run_times": {"relaxation_and_ground_state": ["The learned potential PET-MAD, first guess at the structure, which DFT may not use (14 atoms): 16 s on 4 vCPUs (AMD EPYC).", "r²SCAN single point, 2 runs (14 atoms): 8 s (54 k-points, spin-polarised) and 11 s (168 k-points) on 16 vCPUs (AMD EPYC).", "r²SCAN relaxation (14 atoms, 54 k-points, 9 steps): 11 s on 16 vCPUs (AMD EPYC).", "r²SCAN single point with band energies, 2 runs (14 atoms, 48 k-points): 10 s (bands at 67 k-points) and 14 s (bands at 186 k-points) on 16 vCPUs (AMD EPYC).", "r²SCAN single point with band energies (14 atoms, 48 k-points, bands at 30 k-points): 17 s on 4 vCPUs (AMD EPYC).", "Together these used 17 vCPU-minutes."]}}